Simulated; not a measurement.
{"formula": "CaNiIr2Ga4", "space_group": "R-3m", "property": "orbital make-up of the electronic states", "method": {"name": "r²SCAN, with Löwdin's projections of the states", "program": "our DFT code", "known_error": "In our tests on 61 crystals, our DFT code and VASP agreed within 0.05 eV on a centre and 1 point on a share nine times in ten, but another choice of orbitals often changes a share by 10 to 60% of itself, and typically moves a centre by 0.1 eV, or by 0.3 for an early metal's d and 0.7 for a metal's p."}, "notes": ["Our DFT code projects the states on free atoms' orbitals, made orthogonal by Löwdin's method, and our own script averages over energy, so counts and shares are approximate.", "A shell's centre is the mean energy of the middle 80% of its filled states, over all its element's atoms, and its marks are the means around their 10% and 90% points. Its count includes its share of the bonds, so a formally empty shell has one too.", "Energies are from the Fermi level, and states are counted down to −12 eV, or −17 for Ga 4s and Ga 4p. A shell may have gaps between its marks, so its centre is a mean and needn't be a level. Weight in a distant band can pull a mark far out, and the centre too.", "Densities of states are of both spins, and are converged to about 5%, except beside narrow peaks and in dips. Those at the Fermi level are averaged over about 0.1 eV, so beside a steep edge they take in its tail.", "The rest of the states lies in shells that aren't named, such as most elements' outer s, or in no orbital, as between the atoms. Most metals' empty p shells aren't projected on, so their neighbours' counts and shares take in part of that weight.", "The empty d shell of Ca is projected on for the shares, and not for the counts.", "The d shell of Ca is wide enough to take in part of the neighbours' states, so its weight at the Fermi level can be too high.", "These states are calculated without spin–orbit coupling, which would split Ir 5d."], "structure": {"cell": {"a": 4.176, "c": 26.357}, "sites": [["Ca", "3a", 0, 0, 0], ["Ni", "3b", 0, 0, 0.5], ["Ir", "6c", 0, 0, 0.2314], ["Ga", "6c", 0, 0, 0.1341], ["Ga", "6c", 0, 0, 0.4046]], "relaxed_in": "r²SCAN", "starting_structure": "a calculated one from the Alexandria database"}, "values": {"filled_shells": {"Ni 3d": {"electrons_per_atom": 8.9, "centre_eV": -2.16, "lower_mark_eV": -3.9, "upper_mark_eV": -1.1}, "Ir 5d": {"electrons_per_atom": 8.1, "centre_eV": -3.05, "lower_mark_eV": -5.6, "upper_mark_eV": -1.3}, "Ga 4s": {"electrons_per_atom": 1.2, "centre_eV": -7.14, "lower_mark_eV": -10.2, "upper_mark_eV": -2.5}, "Ga 4p": {"electrons_per_atom": 2.3, "centre_eV": -3.96, "lower_mark_eV": -8.5, "upper_mark_eV": -0.9}}, "states_at_the_fermi_level_per_eV_per_atom": 0.5, "mean_states_per_eV_per_atom_in_ranges_from_the_fermi_level": {"−1.5 to 0 eV": 0.46, "−0.3 to 0 eV": 0.48, "0 to 0.3 eV": 0.42, "0 to 1.5 eV": 0.4}, "shares_at_the_fermi_level_percent": {"Ir 5d": 32, "Ga 4p": 30, "Ni 3d": 16, "Ca 3d": 11, "Ga 4s": 6, "the rest": 6}, "states_at_the_fermi_level_per_eV_per_atom_of_its_element": {"Ca 3d": 0.45, "Ni 3d": 0.65, "Ir 5d": 0.63, "Ga 4s": 0.059, "Ga 4p": 0.3}}, "ground_state": {"method": "r²SCAN", "program": "our DFT code", "energy_above_hull_meV_per_atom": 73, "magnetic_order": "none"}, "notes_on_the_results": {"notes": ["Within 1.5 eV of the Fermi level the density of states, per eV and atom and averaged over about 0.1 eV, is highest (1.01) at the lower end of that range. Within 1.5 eV of the Fermi level it is lowest (0.30) at −0.35 eV."]}, "run_times": {"this_property": ["Our DFT code, r²SCAN single point with density of states, 2 runs (8 atoms, 10×10×10 k-mesh, 18×18×18 k-mesh for the density of states): 28 to 31 s each on 16 vCPUs (AMD EPYC).", "Of these, the runs added for the analysis of the shells (methods run: r²SCAN) used 7.5 vCPU-minutes.", "Of these, the runs added for the analysis of the Fermi level (methods run: r²SCAN) used 8.3 vCPU-minutes.", "A calculation may also rest on runs that weren't added for it."]}}